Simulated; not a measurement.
{"formula": "MgSi2B12", "space_group": "Pnma", "property": "Seebeck coefficient against doping and temperature", "of": {"carriers": "electrons"}, "method": {"name": "Boltzmann equation at a constant relaxation time, on r²SCAN's bands with spin–orbit coupling", "program": "The DFT code and BoltzTraP2 26.3.1", "known_error": "In our only tests with gaps over 1 eV in r²SCAN, on three oxides and TiCoSb, whose gaps reach 2.2 eV, it fell short of all 14 measured coefficients, typically by a third. Our checks add no k-points between the lines that a note describes, so a value can occasionally be off by several times what they show, above all where many bands cross near an edge, as in a supercell."}, "notes": ["Each mass is that of one parabolic band with as many electrons and the same conductivity or Seebeck coefficient.", "The values without an axis are for grains of all orientations side by side.", "While one sign of carrier conducts, the coefficient depends on how the relaxation time changes with energy, and not on its length. The second set of values has scattering in proportion to the density of states, which in doped crystals missed measurements by more, nearly always falling short, and sometimes had the wrong sign.", "Doping only moves the Fermi level in the static crystal's bands, which is crude at 10²¹ per cm³. Phonon drag and polarons are left out, and whether the crystal can be so doped or so heated isn't calculated.", "The remaining notes are on the crystal's structure and ground state.", "The gap in r²SCAN is typically 20 to 30% too narrow, by our tests."], "caution": "Some of these results are doubtful; see the notes after them.", "values": {"net_doping_per_cm3": [1e+18, 1e+19, 1e+20, 1e+21], "seebeck_coefficient_microvolt_per_K": {"300 K": [-514, -318, -141, -45], "600 K": [-610, -413, -223, -87], "900 K": [-672, -474, -280, -120]}, "seebeck_coefficient_with_scattering_by_density_of_states_microvolt_per_K": {"300 K": [-461, -266, -98, 2], "600 K": [-554, -357, -170, -30], "900 K": [-608, -410, -217, -58]}, "seebeck_coefficient_by_axis_microvolt_per_K": {"a": {"300 K": [null, null, -152, -50], "600 K": [-626, -428, -238, -93], "900 K": [-685, -487, -293, -125]}, "b": {"300 K": [-506, -310, -131, -37], "600 K": [-597, -400, -210, -75], "900 K": [-656, -458, -265, -108]}, "c": {"300 K": [-519, -323, -147, -51], "600 K": [-617, -420, -230, -95], "900 K": [-681, -483, -290, -130]}}, "conductivity_over_relaxation_time_1e18_per_ohm_m_s": {"300 K": [0.039, 0.38, 3.6, 30], "600 K": [0.035, 0.35, 3.4, 29], "900 K": [0.032, 0.32, 3.1, 27]}, "conductivity_over_relaxation_time_by_axis_1e18_per_ohm_m_s": {"a": {"300 K": [null, null, 3.1, 32], "600 K": [0.031, 0.31, 3.1, 31], "900 K": [0.031, 0.31, 3.1, 29]}, "b": {"300 K": [0.058, 0.57, 5.2, 35], "600 K": [0.048, 0.48, 4.5, 33], "900 K": [0.041, 0.41, 3.9, 31]}, "c": {"300 K": [0.027, 0.27, 2.6, 23], "600 K": [0.025, 0.25, 2.5, 23], "900 K": [0.024, 0.24, 2.4, 22]}}, "fermi_level_above_the_conduction_band_bottom_eV": {"300 K": [-0.09, -0.03, 0.05, 0.26], "600 K": [-0.24, -0.12, 0.02, 0.25], "900 K": [-0.41, -0.23, -0.04, 0.22]}, "conductivity_mass_in_electron_masses": {"300 K": [0.73, 0.73, 0.77, 0.95], "600 K": [0.81, 0.81, 0.83, 0.98], "900 K": [0.88, 0.88, 0.9, 1.0]}, "seebeck_mass_in_electron_masses": {"300 K": [1.2, 1.2, 1.2, 1.5], "600 K": [1.2, 1.2, 1.3, 1.5], "900 K": [1.3, 1.3, 1.3, 1.5]}, "highest_power_factor_over_relaxation_time_1e10_W_per_m_K2_s": {"300 K": 7.2, "600 K": 22, "900 K": 40}, "doping_at_that_power_factor_per_cm3": {"300 K": 1e+20, "600 K": 1e+21, "900 K": 9e+20}, "seebeck_coefficient_at_that_power_factor_microvolt_per_K": {"300 K": -134, "600 K": -87, "900 K": -126}, "with_a_coefficient_of_at_least_100_microvolt_per_K": {"highest_power_factor_over_relaxation_time_1e10_W_per_m_K2_s": {"600 K": 21}, "doping_at_that_power_factor_per_cm3": {"600 K": 7e+20}, "seebeck_coefficient_at_that_power_factor_microvolt_per_K": {"600 K": -100}}, "gap_of_these_bands_eV": 2.11}, "structure": {"cell": {"a": 11.003, "b": 6.113, "c": 8.377}, "sites": [["Mg", "4c", 0.0709, 0.25, 0.1589], ["Si", "4c", 0.0817, 0.25, 0.8679], ["Si", "4c", 0.4155, 0.25, 0.1012], ["B", "4c", 0.1007, 0.25, 0.4454], ["B", "4c", 0.1534, 0.25, 0.6487], ["B", "4c", 0.3526, 0.25, 0.3454], ["B", "4c", 0.403, 0.25, 0.5569], ["B", "8d", 0.1693, 0.5148, 0.9668], ["B", "8d", 0.1728, 0.017, 0.5301], ["B", "8d", 0.2082, 0.5919, 0.1662], ["B", "8d", 0.213, 0.091, 0.3335]], "relaxed_in": "r²SCAN", "starting_structure": "a measured one from the Crystallography Open Database"}, "ground_state": {"method": "r²SCAN", "program": "dft", "energy_above_hull_meV_per_atom": 0, "magnetic_order": "none"}, "notes_on_the_results": {"notes": ["The bands have a gap of 2.11 eV, against a gap of 2.11 eV without spin–orbit coupling.", "Within 0.3 eV of their bottom, the conduction bands have minima at a point near k = (0, 0.18, 0) (2 valleys), at a point near k = (0, 0.4, 0.5) (2 valleys, 0.28 eV higher), at the zone-boundary point k = (0, 0.5, 0.5) (one valley, 0.29 eV higher) and at Γ (one valley, 0.29 eV higher). Here k is in the reciprocal axes of the conventional cell. Valleys with a barrier of under 15 meV between them count as one. Where two bands cross, the interpolation can make the crossing look like a valley.", "The sums count the calculated bands' states within 1.2 eV of the band edges, with BoltzTraP2's limit on the Fermi function's argument (fd._FD_XMAX) set to 60. For the second set, our script finds the mean squared velocity at each energy in bins of 0.005 meV, on up to eight randomly shifted k-meshes.", "BoltzTraP2 interpolated the bands from 405 k-points that symmetry leaves distinct, and misses further points near the edges by about 1 meV. The crystal's lattice planes lie up to 11.0 Å apart, so each k-point near a band edge was put on a line of 12 across the zone, at right angles to those planes. As a check, the sums were repeated with lines of half as many, and with a Fourier series that is smoother from one line to the next, each time with other random shifts. That changes the given tables of Seebeck coefficients and conductivities by 5% or less, with a coefficient's size taken as at least 86 μV/K and at most 500. Any that it changes by over 5%, or doesn't give, is null, as is an axis's coefficient wherever its conductivity is. So is any mass or power factor that rests on one, or itself changes by over 10%, or whose best doping isn't settled.", "The highest power factor is sought among the dopings of 10¹⁷ to 10²¹ per cm³ that give the coefficient the carriers' own sign, and leave the Fermi level within 0.5 eV of the gap. At 600 K it is still rising at one of those limits. At 600 K its coefficient is under 100 μV/K in size, so the carriers' own conduction of heat would leave a poor thermoelectric."]}, "run_times": {"this_property": ["r²SCAN+SOC single point with band energies, 3 runs (60 atoms, 16 k-points): from 32 s (bands at 20 k-points) to 2.1 min (bands at 123 k-points) on 16 vCPUs (AMD EPYC), summing to 4.2 min.", "r²SCAN+SOC single point with band energies, 2 runs (60 atoms, 16 k-points, bands at 95 k-points): 6.0 min each on 16 vCPUs (Intel Xeon).", "BoltzTraP2, band interpolation and Boltzmann transport, 3 runs (60 atoms, 22 bands): from 16 s to 17 s (both of those: 405 irreducible k-points) on 4 vCPUs (Intel Xeon), summing to 50 s.", "BoltzTraP2, band interpolation and search for valleys (60 atoms, 22 bands, 221 irreducible k-points): 3 s on 4 vCPUs (AMD EPYC).", "Together these used 4.4 vCPU-hours."]}}